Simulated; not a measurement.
{"material": "amorphous Ti₁₅Bi₉Si₅Te₇₁ oxide", "family": "optical oxide films and glasses", "design": {"base": "Te", "second": "Ti", "second_percent": 15, "third": "Si", "third_percent": 5, "fourth": "Bi", "fourth_percent": 9}, "nominal_atomic_percent": {"Bi": 3.05, "O": 66.16, "Si": 1.69, "Te": 24.03, "Ti": 5.08}, "method": "One cell of this glass, which learned potentials quenched from the melt and DFT then relaxed. One cell's values scatter about the glass's. Springs kept the hot anions from pairing. So fast a quench leaves more disorder than a real glass has, and the composition may really crystallise or unmix. VASP then calculated the cells in r²SCAN+rVV10 at one k-point, without spin. A cell counts as relaxed if no force is over 0.15 eV/Å. A learned potential proposes how the ions follow a strain or a field, and directions in which it slides are pinned. That can leave one cell's modulus a fifth too high. The moduli are Voigt's averages, an upper bound. Neighbours are counted within 1.32 times the cation's usual distance to its three nearest anions, and their means are over the cations. The mean bond length averages each kind of bond's median. The formation energy is from the elements' crystals and molecules, whose runs had their own cutoff and k-meshes, with no correction. The electrons' responses are plain r²SCAN's. The spectrum is of independent electrons on a finer mesh, with the empty bands raised by HSE06's shift. Tauc's line is fitted where α is 30,000 to 200,000 per cm, and no gap is given where it ends well below the cells' lowest transitions. The index is at 633 nm, from ε∞ in a finite field, with that spectrum's dispersion.", "check_against_measurements": {"summary": "Against measurements on dense films and bulk glasses of oxides and oxynitrides, this method's mean error, and its root-mean-square error in a change, were: density 1% low and 5% (45 cases); Young's modulus 18% low and 21% (29 cases); index 1% high and 3% (34 cases); dielectric constant κ 3% low and 37% (76 cases); Tauc gap 13% low and 23% (31 cases, and 1 with no value). Over amorphous materials of all sorts, they were 1% high and 2% for 50 bond lengths, and 1% high and 13% for 53 coordination numbers. No formation energy or thermal conductivity was compared.", "properties": {"density": {"bar": "met", "least_change_taken_as_resolved": "12%"}, "Young's modulus": {"bar": "missed, with an error in a change of 21% (23% among films), against a bar of 11% and 64% for predicting no change", "least_change_taken_as_resolved": "26%"}, "refractive index": {"bar": "missed, with an error in a change of 4.1% among films, against a bar of 3.5% and 19% for predicting no change", "least_change_taken_as_resolved": "7%"}, "dielectric constant κ": {"bar": "missed, with an error in a change of 37% (45% among films), against a bar of 15% and 90% for predicting no change", "least_change_taken_as_resolved": "57%"}, "Tauc gap": {"bar": "missed, with an error in a change of 23%, against a bar of 9% and 39% for predicting no change", "least_change_taken_as_resolved": "26%"}, "mean bond length": {"bar": "missed, with an error in a change of 2.7% among films, against a bar of 2% and 22% for predicting no change", "least_change_taken_as_resolved": "4%"}, "mean coordination number": {"bar": "missed, with an error in a change of 13% (15% among films), against a bar of 10% and 69% for predicting no change", "least_change_taken_as_resolved": "17%"}}}, "atoms_in_the_cell": {"Bi": 2, "O": 65, "Si": 2, "Te": 24, "Ti": 5}, "density_g_per_cm3": 5.459, "youngs_modulus_gpa": 56.131, "mean_coordination": 4.545, "mean_bond_length_angstrom": 1.996, "formation_energy_ev_per_atom": -1.567, "static_dielectric_constant": 23.456, "refractive_index": 2.202, "tauc_gap_ev": 3.621, "bulk_modulus_gpa": 39.6, "shear_modulus_gpa": 22.208, "electronic_dielectric_constant": 4.574, "hse06_gap_between_levels_at_gamma_ev": 3.748, "failures": [], "structure_from_the_learned_potential": {"cubic_cell_side_angstrom": 11.269, "positions_angstrom": {"Bi": [[0.567, 9.362, 10.462], [9.425, 3.813, 0.468]], "O": [[2.245, 4.642, 11.042], [6.337, 10.602, 8.572], [1.678, 7.866, 0.586], [9.446, 8.813, 7.922], [3.651, 3.965, 8.907], [1.952, 2.319, 5.328], [5.78, 6.357, 0.586], [5.604, 1.688, 9.991], [8.466, 0.083, 7.19], [10.928, 7.263, 9.512], [8.753, 1.413, 0.552], [5.745, 0.046, 6.224], [10.822, 9.15, 3.629], [5.127, 1.842, 1.448], [8.308, 7.622, 2.902], [0.625, 10.366, 8.454], [10.499, 3.83, 5.557], [4.406, 9.119, 4.452], [1.112, 5.973, 5.78], [7.168, 10.824, 0.21], [9.347, 2.561, 9.771], [6.366, 7.234, 5.134], [9.222, 5.07, 9.589], [7.097, 3.815, 0.696], [1.069, 3.134, 9.132], [4.216, 10.265, 2.056], [9.579, 0.775, 2.899], [3.764, 4.427, 4.441], [0.54, 0.82, 10.521], [2.383, 10.457, 0.08], [10.777, 1.289, 7.824], [3.059, 11.158, 6.712], [11.26, 5.521, 1.126], [1.555, 5.513, 8.509], [2.656, 2.892, 1.992], [2.816, 7.553, 7.091], [7.867, 4.874, 5.214], [6.895, 6.407, 7.717], [0.395, 2.892, 0.9], [4.315, 2.334, 6.178], [9.459, 10.709, 9.75], [9.445, 6.187, 7.297], [4.788, 4.513, 2.046], [4.335, 8.529, 10.895], [8.915, 7.786, 5.338], [2.378, 5.991, 2.104], [8.385, 6.072, 0.844], [4.528, 6.658, 9.151], [4.972, 8.497, 7.066], [9.414, 3.59, 2.881], [10.317, 8.138, 0.903], [8.559, 2.008, 5.086], [3.02, 1.764, 10.871], [3.831, 10.197, 8.976], [0.852, 4.368, 3.457], [7.92, 3.418, 7.558], [2.009, 8.122, 9.244], [7.784, 10.248, 4.739], [4.87, 5.075, 6.719], [8.624, 9.89, 2.149], [6.451, 3.184, 3.677], [2.096, 8.913, 3.212], [10.632, 10.277, 5.931], [4.298, 7.691, 2.271], [1.408, 11.251, 4.43]], "Si": [[3.677, 9.03, 2.981], [2.149, 4.311, 9.468]], "Te": [[8.411, 8.047, 1.06], [4.786, 0.356, 7.987], [4.556, 2.956, 3.124], [1.024, 7.146, 7.756], [11.013, 5.369, 4.634], [8.052, 0.644, 10.057], [7.185, 10.063, 6.647], [4.725, 2.842, 11.118], [7.134, 3.142, 5.607], [0.851, 9.505, 4.948], [10.166, 2.283, 3.988], [3.118, 0.826, 5.078], [9.11, 7.086, 8.957], [4.254, 10.402, 0.072], [4.539, 7.453, 5.514], [9.677, 3.674, 8.268], [0.578, 7.159, 1.942], [5.52, 5.19, 8.496], [1.16, 1.147, 8.693], [3.12, 3.848, 6.116], [7.87, 0.382, 1.975], [3.774, 6.777, 0.669], [1.571, 1.375, 0.871], [6.745, 5.263, 1.856]], "Ti": [[10.1, 10.523, 7.721], [3.803, 8.307, 8.588], [7.834, 6.482, 6.071], [1.512, 4.367, 1.624], [8.954, 9.045, 4.041]]}}, "structure_relaxed_by_dft": {"cubic_cell_side_angstrom": 11.357, "positions_angstrom": {"Bi": [[0.57, 9.397, 10.514], [9.493, 3.893, 0.49]], "O": [[2.27, 4.621, 11.15], [6.44, 10.714, 8.625], [1.674, 7.915, 0.575], [9.59, 8.937, 8.004], [3.701, 4.025, 8.998], [2.002, 2.272, 5.412], [5.789, 6.365, 0.609], [5.609, 1.633, 10.109], [8.551, 0.098, 7.216], [11.018, 7.34, 9.559], [8.847, 1.443, 0.555], [5.791, 0.008, 6.304], [10.859, 9.269, 3.725], [5.14, 1.86, 1.471], [8.4, 7.67, 2.929], [0.63, 10.497, 8.558], [10.555, 3.849, 5.553], [4.409, 9.155, 4.451], [1.133, 5.893, 5.894], [7.322, 10.918, 0.202], [9.419, 2.661, 9.851], [6.398, 7.309, 5.15], [9.294, 5.176, 9.629], [7.172, 3.85, 0.746], [1.119, 3.16, 9.19], [4.088, 10.303, 2.056], [9.633, 0.794, 2.905], [3.767, 4.409, 4.469], [0.545, 0.883, 10.617], [2.387, 10.525, 11.328], [10.874, 1.332, 7.933], [3.114, 11.22, 6.773], [0.005, 5.559, 1.119], [1.586, 5.58, 8.655], [2.655, 2.914, 2.031], [2.845, 7.559, 7.128], [7.914, 4.942, 5.253], [6.924, 6.451, 7.735], [0.389, 2.93, 0.937], [4.361, 2.333, 6.223], [9.547, 10.867, 9.815], [9.496, 6.317, 7.323], [4.822, 4.497, 2.06], [4.34, 8.563, 11.006], [8.93, 7.907, 5.394], [2.38, 6.036, 2.09], [8.422, 6.116, 0.892], [4.603, 6.738, 9.194], [4.985, 8.548, 7.068], [9.493, 3.602, 2.867], [10.386, 8.177, 0.91], [8.593, 2.078, 5.057], [3.034, 1.781, 10.993], [3.954, 10.212, 9.028], [0.863, 4.431, 3.489], [8.036, 3.477, 7.593], [2.034, 8.207, 9.258], [7.833, 10.335, 4.803], [4.895, 5.095, 6.769], [8.623, 9.967, 2.2], [6.453, 3.235, 3.74], [2.061, 8.86, 3.276], [10.798, 10.457, 6.021], [4.303, 7.731, 2.265], [1.507, 11.276, 4.45]], "Si": [[3.632, 9.041, 2.997], [2.191, 4.338, 9.555]], "Te": [[8.492, 8.082, 1.093], [4.858, 0.319, 8.063], [4.574, 2.966, 3.159], [1.071, 7.156, 7.806], [11.132, 5.393, 4.693], [8.149, 0.691, 10.162], [7.275, 10.168, 6.711], [4.753, 2.814, 11.215], [7.199, 3.212, 5.638], [0.827, 9.595, 5.013], [10.215, 2.306, 3.994], [3.187, 0.788, 5.143], [9.214, 7.186, 8.992], [4.232, 10.428, 0.09], [4.575, 7.515, 5.519], [9.755, 3.754, 8.35], [0.587, 7.19, 1.93], [5.555, 5.246, 8.527], [1.163, 1.167, 8.792], [3.148, 3.819, 6.149], [7.951, 0.395, 1.967], [3.807, 6.83, 0.655], [1.555, 1.425, 0.87], [6.765, 5.287, 1.883]], "Ti": [[10.199, 10.661, 7.795], [3.837, 8.347, 8.598], [7.868, 6.566, 6.104], [1.556, 4.402, 1.627], [8.982, 9.13, 4.062]]}}, "run_times": ["melt and quench on the learned potential PET-MAD-S 1.6 (with VASP's single points, to correct its pressure), 6 runs (98 to 103 atoms): 5,442 to 6,014 s each on 4 vCPUs (AMD EPYC).", "r²SCAN+rVV10 relaxation in VASP, 6 runs (98 to 103 atoms): 427 to 1,624 s each on 16 vCPUs (AMD EPYC, Intel Xeon).", "r²SCAN response to a field in VASP, 4 runs (98 to 103 atoms): 845 to 1,872 s each on 16 vCPUs (AMD EPYC, Intel Xeon).", "r²SCAN response to a field in VASP (again, by damped steps, as the Born charges had missed their sum rule) (100 atoms): 2,418 s on 16 vCPUs (AMD EPYC).", "r²SCAN+rVV10 force constants in VASP, 4 runs (98 to 103 atoms): 550 to 703 s each on 16 vCPUs (AMD EPYC, Intel Xeon).", "r²SCAN+rVV10 elastic constants in VASP, 6 runs (98 to 103 atoms): 772 to 1,563 s each on 16 vCPUs (AMD EPYC, Intel Xeon).", "HSE06 levels in VASP, 4 runs (98 to 103 atoms): 183 to 309 s each on 16 vCPUs (AMD EPYC, Intel Xeon).", "r²SCAN optical spectrum in VASP, 4 runs (98 to 103 atoms): 593 to 729 s each on 16 vCPUs (AMD EPYC, Intel Xeon)."]}